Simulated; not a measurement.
{"formula": "BaMnO2Se", "space_group": "Cmcm", "property": "surface energy and band edges", "of": {"face": "(0 1 0)", "termination": "Se, with Ba at 1.02 Å beneath it as cut"}, "method": {"name": "r²SCAN on a slab, with HSE06 for the band edges that are marked so", "program": "dft", "known_error": "Magnets with a gap are untested, and on ten faces of other crystals ionisation energies were on average 0.8 eV too low in r²SCAN and 0.4 eV off in HSE06, and up to 1.7 and 1.1 too low."}, "notes": ["The slab was started in the crystal's magnetic order, and no other was tried at the face.", "The band edges are the crystal's own, and leave out the face's states in the gap.", "The moments are sizes, for each element's outermost atoms, however deep those lie. Each is within a sphere whose radius is about 0.4 of its atom's shortest bond, so a change in that bond at the face changes the value by that alone.", "The cut breaks 11.8 Ba–Se (3.31 to 3.32 Å) bonds per nm², for the two new faces together.", "The slab's atoms weren't shaken in DFT, so any distortion that orders the orbitals at the face may have been missed. In our tests with a U on six faces whose ions have a choice of orbitals, shaking lowered two surface energies, by 12 and 23%.", "The slab is bare and stoichiometric. A learned potential (PET-OMat) chose its cut and starting positions, from which r²SCAN relaxed it, with its middle held. A reconstruction may have been missed.", "The remaining notes are on the crystal's structure and ground state.", "r²SCAN can choose the wrong magnetic order, or give one to a crystal that really has none."], "caution": "Some of these results are doubtful; see the notes after them.", "structure": {"cell": {"a": 6.229, "b": 12.213, "c": 5.433}, "sites": [["Ba", "4c", 0, 0.1302, 0.25], ["Mn", "4c", 0, 0.5194, 0.25], ["O", "8e", 0.2977, 0, 0], ["Se", "4c", 0, 0.7141, 0.25]], "relaxed_in": "r²SCAN", "starting_structure": "a calculated one from the Alexandria database", "slab": {"atoms": 60, "thickness_A": 18.3, "surface_cell": {"a": 6.23, "b": 10.87, "gamma": 90.0}}}, "values": {"surface_energy_J_per_m2": 0.38, "ionisation_energy_eV": 5.32, "electron_affinity_eV": 4.61, "ionisation_energy_hse06_eV": 5.8, "electron_affinity_hse06_eV": 4.5, "gap_at_face_eV": 0.48, "filled_surface_states_above_valence_top_eV": 0.23, "tensile_surface_stress_averaged_over_directions_N_per_m": 1.0, "outer_atoms_move_out_from_slab_middle_A": {"Se": -0.02}, "moment_within_spheres_of_topmost_atoms_μB": {"Mn": 2.58}, "their_moment_within_spheres_in_the_crystal_μB": {"Mn": 2.55}}, "ground_state": {"method": "r²SCAN", "program": "dft", "energy_above_hull_meV_per_atom": 99, "magnetic_order": "antiferromagnetic"}, "notes_on_the_results": {"notes": ["The surface stress isn't converged with thickness: a thinner slab gives 1.3 N/m.", "The remaining notes are on the crystal's structure and ground state.", "The crystal's relaxation moved far from the starting structure.", "Without a U, the gap in r²SCAN of a compound with moments on an open d shell can be several times too narrow."]}, "run_times": {"this_property": ["The learned potential PET-OMat, first guess at the structure, which DFT may not use (20 atoms): 8 s on 4 vCPUs (Intel Xeon).", "The learned potential PET-OMat, screening and relaxations of candidate slabs, 4 runs: from 70 s (at most 96 atoms, 1 face) to 6.9 min (at most 96 atoms, 11 faces) on 16 vCPUs (AMD EPYC), summing to 14 min.", "r²SCAN relaxation in a fixed cell, 6 runs (spin-polarised, cell with vacuum): from 74 s (40 atoms, 12 k-points, 10 steps) to 14 min (100 atoms, 6 k-points, 11 steps) on 16 vCPUs, summing to 34 min.", "r²SCAN single point, 12 runs (spin-polarised): from 16 s (40 atoms, 6 k-points, cell with vacuum) to 15 min (160 atoms, 6 k-points, cell with vacuum) on 16 vCPUs, summing to 33 min.", "r²SCAN single point with band energies, 4 runs (spin-polarised): from 20 s (20 atoms, 64 k-points, bands at 1 k-point) to 10 min (160 atoms, 6 k-points, bands at 14 k-points, cell with vacuum) on 16 vCPUs, summing to 21 min.", "r²SCAN single point with band energies (20 atoms, 24 k-points, bands at 1 k-point, spin-polarised): 48 s on 4 vCPUs (Intel Xeon).", "HSE06 single point, 4 runs (spin-polarised): from 26 s (20 atoms, 24 k-points) to 39 min (80 atoms, 4 k-points, cell with vacuum) on 16 vCPUs, summing to 51 min.", "Together these used 41 vCPU-hours.", "These runs were for 3 cuts of its faces together."]}}